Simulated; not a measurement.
{"formula": "Mn0.25Ti0.75B", "space_group": "Pnma", "property": "random alloy", "of": {"alloy": "Mn1-xTixB", "x": 0.75}, "method": {"name": "r²SCAN on a special quasirandom cell of 64 atoms, at 0 K and without the entropy of mixing", "program": "The DFT code, and icet 4.0 for the arrangement", "known_error": "We have no test on such alloys, and in our tests on eight alloys of two metals, the mixing energy missed the measured or fitted one by 17 meV per atom on average, and by 48 in Cu–Au."}, "notes": ["The cell's spins were started in the ferromagnetic order that was found for MnB. No other start was tried, so a lower state may exist, and a real alloy's spins may be disordered. The mixing energy is taken from each end member's own lowest state, which for TiB has no moments.", "In our tests on metals, r²SCAN made strong magnets' moments 14% too large on average, and gave moments to many that have no magnetic order, which can also shift a mixing energy."], "structure": {"cell": {"a": 5.963, "b": 3.007, "c": 4.483}, "sites": [[{"Mn": 0.25, "Ti": 0.75}, "4c", 0.1766, 0.25, 0.1232], ["B", "4c", 0.0294, 0.25, 0.5994]], "relaxed_in": "r²SCAN", "starting_structure": "one between the relaxed MnB and TiB, both begun in the structure of MnB, which is a measured one from the Crystallography Open Database"}, "values": {"mixing_energy_meV_per_atom": 25.1, "interaction_parameter_eV_per_shared_site": 0.268, "formation_energy_eV_per_atom": -0.762, "net_spin_moment_μB_per_atom": 0.2, "mean_sizes_of_spin_moments_in_atomic_spheres_μB": {"Ti": 0.16, "Mn": 2.41}, "density_g_per_cm3": 4.99, "volume_Å3_per_atom": 10.05, "volume_above_vegards_law_percent": 0.5}, "ground_state": {"method": "r²SCAN", "program": "dft", "energy_above_hull_meV_per_atom": 124}, "notes_on_the_results": {"notes": ["Among measured and predicted phases the hull is of Ti2MnB2 (P4/mbm) and TiB2 (P6/mmm), and lies 99 meV per atom below the end members in this structure, from which the mixing energy is taken.", "The mixing energy takes the end members on the cell's own k-points, and would be 25.2 meV per atom with them on their usual meshes. In our tests on small cells of metals, the k-points left errors of up to 4 meV per atom in the mixing energy.", "Of its spins, 7 of the 7 on Ti ended against the net moment, and none had turned over.", "The structure is the supercell's average, in MnB's symmetry, and the atoms lie up to 0.10 Å from its sites. A learned potential took the relaxation's first steps, and DFT finished it.", "The formation energy is relative to ω-Ti (lower in r²SCAN than its usual form), antiferromagnetic δ-Mn (lower in r²SCAN than its usual form) and α-rhombohedral B."]}, "run_times": {"this_property": ["r²SCAN single point, 12 runs (8 atoms): from 6 s (120 k-points, spin-polarised) to 18 s (630 k-points, spin-polarised, light settings) on 4 vCPUs (AMD EPYC), summing to 2.4 min.", "r²SCAN single point, 14 runs (spin-polarised): from 6 s (16 atoms, 350 k-points, light settings) to 17 s (16 atoms, 630 k-points) on 16 vCPUs (AMD EPYC), summing to 2.1 min.", "r²SCAN relaxation, 4 runs (spin-polarised): from 8 s (8 atoms, 540 k-points, 6 steps) to 28 s (16 atoms, 324 k-points, 8 steps) on 16 vCPUs (AMD EPYC), summing to 66 s.", "r²SCAN single point with band energies (8 atoms, 1,296 k-points, bands at 510 k-points, spin-polarised): 13 s on 16 vCPUs (AMD EPYC).", "The learned potential PET-MAD, first guess at the structure, which DFT may not use (8 atoms): 12 s on 4 vCPUs (AMD EPYC).", "r²SCAN single point, 10 runs (8 atoms): from 5 s (500 k-points, light settings) to 23 s (1,440 k-points) on 4 vCPUs (AMD EPYC), summing to 2.0 min.", "r²SCAN single point, 5 runs (spin-polarised): from 6 s (8 atoms, 500 k-points, light settings) to 6.3 min (64 atoms, 180 k-points) on 16 vCPUs (AMD EPYC), summing to 7.1 min.", "r²SCAN relaxation, 2 runs: 9 s (8 atoms, 432 k-points, 7 steps) and 5.7 min (64 atoms, 80 k-points, spin-polarised, 6 steps) on 16 vCPUs (AMD EPYC).", "r²SCAN single point with band energies (8 atoms, 500 k-points, bands at 420 k-points): 5 s on 16 vCPUs (AMD EPYC).", "The learned potential PET-OMat, relaxations of the shaken end members, with the choice of their supercell (64 atoms): 14 s on 4 vCPUs (AMD EPYC).", "icet and the learned potential PET-OMat, search for a special quasirandom structure, and its relaxation to start DFT from (64 atoms): 24 s on 4 vCPUs (AMD EPYC).", "Together these used 4.7 vCPU-hours.", "Its runs, timed or not, include those on its pure end members."]}}